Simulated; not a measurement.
{"formula": "MoSe2", "space_group": "P6_3/mmc", "property": "relaxed structure and ground state", "method": {"name": "PBEsol", "program": "VASP 6.6.1", "in_general": "The crystal is relaxed with density functional theory in VASP, a plane-wave PAW code, using PBEsol, a GGA functional, with spin. DFT starts from a learned potential's guess (PET-MAD or PET-OMat) where that lies near the starting structure, and from the starting structure too where the guess goes far. A few collinear magnetic orders are tried wherever a moment survives, and the relaxation keeps the starting symmetry unless such an order lowers it. All this is at 0 K, for perfectly ordered crystals, without zero-point energy, spin–orbit coupling, a Hubbard U or long-range dispersion forces. VASP gives the energies, forces and stresses, and our own optimiser moves the atoms and the cell, with the stress corrected for the finite cutoff."}, "structure": {"cell": {"a": 3.27, "c": 13.123}, "sites": [["Mo", "2c", "1/3", "2/3", 0.25], ["Se", "4f", "1/3", "2/3", 0.6231]], "relaxed_in": "PBEsol", "starting_structure": "a calculated one from the Materials Project", "before_relaxation": {"space_group": "P6_3/mmc", "cell": {"a": 3.322, "c": 13.543}, "sites": [["Mo", "2c", "1/3", "2/3", 0.25], ["Se", "4f", "1/3", "2/3", 0.6278]]}}, "values": {"volume_Å3_per_atom": 20.26, "density_g_per_cm3": 6.94, "formation_energy_eV_per_atom": -0.715, "band_gap_eV": 0.88, "least_direct_gap_eV": 1.49, "magnetic_order": "none"}, "measured": ["Measured at an unlisted temperature: a = 3.288 Å and c = 12.900 Å (James and Lavik, Acta Crystallographica 16, 1183, 1963; COD 2310945). The relaxed volume is 0.6% larger. Only the cell is compared, since that entry's coordinates are uncertain."], "notes_on_the_results": {"notes": ["Relaxed MoSe₂: space group P6_3/mmc, 6 atoms in the primitive cell, 20.26 Å³ per atom, 6.94 g/cm³", "Neighbours: Mo has 6 Se at 2.52 Å and 6 Mo at 3.27 Å [MoSe₆ trigonal prism]. Se has 3 Mo at 2.52 Å.", "The strongest bonds, judged by their lengths, form layers, and the shortest contact between those is Se–Se at 3.74 Å.", "Formation energy: −0.715 eV per atom, from bcc Mo (space group Im-3m) and trigonal Se (space group P3_121).", "Magnetism: no moments survive from a start with parallel spins.", "Band gap (PBEsol): 0.88 eV, indirect, from Γ to a point near k = (0.18, 0.18, 0). The least direct gap is 1.49 eV, at K. Here k is in the reciprocal axes of the conventional cell."]}, "run_times": {"this_calculation": ["VASP, PBEsol single point (6 atoms, 72 k-points, spin-polarised, light settings): 22 s on 16 vCPUs (AMD EPYC).", "The learned potential PET-OMat, finite-difference Hessian to precondition DFT's relaxation, 3 runs (6 atoms): 8 to 9 s each on 4 vCPUs (AMD EPYC), summing to 25 s.", "VASP, PBEsol relaxation, 3 runs (6 atoms): from 44 s (98 k-points, 3 steps) to 84 s (72 k-points, 7 steps) on 16 vCPUs (AMD EPYC), summing to 2.9 min.", "VASP, PBEsol single point with band energies (6 atoms, 243 k-points, bands at 125 k-points): 67 s on 16 vCPUs (AMD EPYC).", "Together these used 72 vCPU-minutes."]}}